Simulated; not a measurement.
{"formula": "YMgAlSe4", "space_group": "Imma", "property": "band gap", "method": {"name": "HSE06, without phonons or spin–orbit coupling, but for the values that name the coupling", "program": "dft", "known_error": "In our tests on 150 semiconductors to which it gave 1 to 4 eV, HSE06 missed the measured gap by 0.3 eV on average, and was up to about 1 eV too narrow in ionic ones."}, "notes": ["The change that spin–orbit coupling makes to the gap is from HSE06 made self-consistent with it.", "In our tests on 16 gaps under 4 eV, HSE06 with the coupling was 0.2 eV narrower than measured on average, and it can be 1 eV narrower in an ionic crystal."], "values": {"band_gap_eV": 1.4, "gap_type": "direct", "valence_top_at": "Γ", "conduction_bottom_at": "Γ", "least_direct_gap_eV": 1.4, "band_gap_with_spin_orbit_eV": 1.27, "least_direct_gap_with_spin_orbit_eV": 1.27}, "structure": {"cell": {"a": 7.867, "b": 7.874, "c": 11.121}, "sites": [["Y", "4c", 0.25, 0.25, 0.25], ["Mg", "4a", 0, 0, 0], ["Al", "4e", 0, 0.25, 0.619], ["Se", "8h", 0, 0.0065, 0.7524], ["Se", "8i", 0.2408, 0.25, 0.9963]], "relaxed_in": "r²SCAN+rVV10", "starting_structure": "a calculated one from the Alexandria database"}, "ground_state": {"method": "r²SCAN+rVV10", "program": "dft", "energy_above_hull_meV_per_atom": 58, "band_gap_eV": 1.02, "magnetic_order": "none"}, "run_times": {"this_property": ["HSE06 single point with band energies, 2 runs (14 atoms, bands at 2 k-points): 16 s (16 k-points) and 24 s (48 k-points) on 16 vCPUs (AMD EPYC).", "r²SCAN+SOC single point with band energies (14 atoms, 16 k-points, with a search for the band edges over many further k-points): 17 s on 16 vCPUs (AMD EPYC).", "HSE06+SOC single point (14 atoms, 16 k-points): 75 s on 16 vCPUs (AMD EPYC).", "r²SCAN single point, 2 runs (14 atoms): 8 s (3×3×3 k-mesh) and 18 s (5×5×5 k-mesh) on 4 vCPUs (AMD EPYC).", "r²SCAN single point with band energies (14 atoms, 3×3×3 k-mesh, bands at 47 k-points): 10 s on 16 vCPUs (AMD EPYC).", "r²SCAN single point with band energies (14 atoms, 3×3×3 k-mesh, bands at 5 k-points): 11 s on 4 vCPUs (AMD EPYC).", "Together these used 40 vCPU-minutes."]}}